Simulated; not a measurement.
{"material": "amorphous Al₄₉Hf₃₈Zr₁₃ oxide", "family": "amorphous high-κ oxides", "design": {"base": "Al", "second": "Hf", "second_percent": 38, "third": "Zr", "third_percent": 13, "fourth": null, "fourth_percent": 0, "nitrogen": 0}, "nominal_atomic_percent": {"Al": 17.79, "Hf": 13.79, "O": 63.7, "Zr": 4.72}, "method": "One cell of this glass, which learned potentials quenched from the melt and DFT then relaxed. One cell's values scatter about the glass's. Springs kept the hot anions from pairing. So fast a quench leaves more disorder than a real glass has, and the composition may really crystallise or unmix. VASP then calculated the cells in r²SCAN+rVV10 at one k-point, without spin. A cell counts as relaxed if no force is over 0.15 eV/Å. A learned potential proposes how the ions follow a strain or a field, and directions in which it slides are pinned. That can leave one cell's modulus a fifth too high. The moduli are Voigt's averages, an upper bound. Neighbours are counted within 1.32 times the cation's usual distance to its three nearest anions, and their means are over the cations. The mean bond length averages each kind of bond's median. The formation energy is from the elements' crystals and molecules, whose runs had their own cutoff and k-meshes, with no correction. The electrons' responses are plain r²SCAN's. The spectrum is of independent electrons on a finer mesh, with the empty bands raised by HSE06's shift. Tauc's line is fitted where α is 30,000 to 200,000 per cm, and no gap is given where it ends well below the cells' lowest transitions. The index is at 633 nm, from ε∞ in a finite field, with that spectrum's dispersion.", "check_against_measurements": {"summary": "Against measurements on dense films and bulk glasses of oxides and oxynitrides, this method's mean error, and its root-mean-square error in a change, were: density 1% low and 5% (45 cases); Young's modulus 18% low and 21% (29 cases); index 1% high and 3% (34 cases); dielectric constant κ 3% low and 37% (76 cases); Tauc gap 13% low and 23% (31 cases, and 1 with no value). Over amorphous materials of all sorts, they were 1% high and 2% for 50 bond lengths, and 1% high and 13% for 53 coordination numbers. No formation energy or thermal conductivity was compared.", "properties": {"density": {"bar": "met", "least_change_taken_as_resolved": "12%"}, "Young's modulus": {"bar": "missed, with an error in a change of 21% (23% among films), against a bar of 11% and 64% for predicting no change", "least_change_taken_as_resolved": "26%"}, "refractive index": {"bar": "missed, with an error in a change of 4.1% among films, against a bar of 3.5% and 19% for predicting no change", "least_change_taken_as_resolved": "7%"}, "dielectric constant κ": {"bar": "missed, with an error in a change of 37% (45% among films), against a bar of 15% and 90% for predicting no change", "least_change_taken_as_resolved": "57%"}, "Tauc gap": {"bar": "missed, with an error in a change of 23%, against a bar of 9% and 39% for predicting no change", "least_change_taken_as_resolved": "26%"}, "mean bond length": {"bar": "missed, with an error in a change of 2.7% among films, against a bar of 2% and 22% for predicting no change", "least_change_taken_as_resolved": "4%"}, "mean coordination number": {"bar": "missed, with an error in a change of 13% (15% among films), against a bar of 10% and 69% for predicting no change", "least_change_taken_as_resolved": "17%"}}}, "atoms_in_the_cell": {"Al": 18, "Hf": 14, "O": 65, "Zr": 5}, "density_g_per_cm3": 6.304, "youngs_modulus_gpa": 142.119, "mean_coordination": 5.541, "mean_bond_length_angstrom": 1.993, "formation_energy_ev_per_atom": -3.486, "bulk_modulus_gpa": 103.971, "shear_modulus_gpa": 55.856, "failures": [], "structure_from_the_learned_potential": {"cubic_cell_side_angstrom": 10.581, "positions_angstrom": {"Al": [[7.467, 2.466, 0.379], [2.319, 0.852, 10.224], [7.666, 5.452, 1.216], [1.366, 8.259, 0.903], [3.81, 8.861, 9.167], [2.367, 0.516, 6.952], [5.013, 6.054, 3.184], [1.324, 5.979, 5.811], [0.437, 9.455, 9.101], [10.071, 9.749, 6.331], [8.174, 0.448, 7.968], [3.183, 0.285, 2.916], [9.24, 5.337, 5.929], [6.774, 6.576, 5.711], [7.047, 9.162, 5.619], [9.222, 1.383, 3.786], [4.457, 2.584, 1.007], [4.848, 0.953, 5.349]], "Hf": [[0.236, 5.749, 2.558], [3.262, 5.79, 0.281], [6.585, 3.71, 3.389], [4.499, 8.753, 1.235], [0.012, 3.773, 10.031], [3.31, 3.438, 4.873], [9.689, 6.917, 8.5], [2.907, 3.885, 8.246], [6.696, 3.563, 6.665], [1.151, 2.36, 2.407], [7.482, 9.256, 10.383], [9.81, 0.63, 0.49], [5.181, 1.397, 8.697], [0.03, 2.551, 6.543]], "O": [[3.019, 1.548, 1.49], [1.03, 10.045, 0.241], [9.463, 5.326, 9.714], [5.396, 8.258, 9.879], [3.452, 9.61, 4.574], [0.152, 5.816, 7.081], [10.509, 2.262, 4.552], [7.438, 4.881, 5.011], [8.244, 9.841, 6.624], [1.905, 4.692, 9.868], [1.709, 0.113, 8.566], [0.897, 1.929, 0.243], [6.616, 8.91, 1.661], [5.117, 6.782, 4.752], [10.506, 8.648, 7.615], [0.178, 4.058, 1.55], [4.643, 4.447, 3.777], [5.8, 2.399, 10.354], [2.622, 4.832, 6.283], [4.779, 10.393, 2.356], [2.154, 7.343, 5.093], [4.31, 6.9, 1.87], [2.24, 2.275, 6.49], [7.621, 0.77, 0.941], [6.572, 5.634, 2.584], [3.959, 10.428, 10.008], [3.303, 2.211, 9.431], [9.839, 1.632, 2.193], [8.947, 3.708, 6.634], [3.341, 8.423, 7.599], [2.642, 9.112, 2.144], [5.995, 8.11, 6.631], [5.531, 2.664, 5.294], [9.116, 9.312, 1.122], [1.225, 10.259, 5.903], [8.366, 6.618, 6.756], [4.131, 5.651, 9.005], [7.662, 2.09, 3.914], [7.905, 7.692, 9.235], [4.854, 3.208, 7.716], [4.014, 4.23, 1.119], [0.329, 7.844, 9.934], [7.753, 3.716, 1.576], [8.998, 6.385, 1.982], [0.818, 3.282, 8.248], [8.994, 2.376, 10.052], [10.077, 8.862, 4.758], [9.242, 10.265, 9.311], [1.397, 0.445, 3.198], [4.201, 0.502, 6.953], [2.958, 7.998, 10.454], [10.531, 5.569, 4.614], [8.471, 10.354, 3.561], [9.793, 0.926, 7.123], [7.535, 7.857, 4.5], [0.324, 8.026, 2.587], [6.132, 5.449, 7.111], [1.665, 6.437, 1.397], [6.688, 10.506, 9.004], [7.074, 1.866, 7.661], [3.61, 1.523, 4.208], [1.945, 3.842, 3.541], [5.641, 2.225, 2.328], [6.713, 5.558, 10.344], [6.06, 10.402, 4.819]], "Zr": [[1.41, 9.12, 4.09], [6.637, 0.429, 2.76], [6.08, 6.521, 8.835], [4.01, 8.155, 5.779], [8.887, 8.415, 2.996]]}}, "structure_relaxed_by_dft": {"cubic_cell_side_angstrom": 10.568, "positions_angstrom": {"Al": [[7.458, 2.459, 0.359], [2.319, 0.854, 10.222], [7.69, 5.437, 1.176], [1.368, 8.241, 0.914], [3.802, 8.848, 9.148], [2.352, 0.513, 6.95], [5.024, 6.056, 3.163], [1.318, 5.97, 5.815], [0.439, 9.438, 9.104], [10.051, 9.73, 6.329], [8.163, 0.458, 7.961], [3.169, 0.276, 2.898], [9.218, 5.329, 5.934], [6.76, 6.564, 5.701], [7.035, 9.151, 5.613], [9.217, 1.389, 3.788], [4.453, 2.58, 1.005], [4.801, 0.929, 5.319]], "Hf": [[0.261, 5.732, 2.571], [3.269, 5.789, 0.277], [6.583, 3.712, 3.366], [4.502, 8.753, 1.226], [0.023, 3.764, 10.028], [3.318, 3.443, 4.871], [9.677, 6.903, 8.512], [2.913, 3.892, 8.243], [6.667, 3.553, 6.642], [1.153, 2.366, 2.422], [7.478, 9.248, 10.369], [9.802, 0.631, 0.499], [5.172, 1.386, 8.678], [0.033, 2.558, 6.535]], "O": [[3.015, 1.538, 1.471], [1.033, 10.035, 0.251], [9.436, 5.323, 9.759], [5.391, 8.25, 9.85], [3.442, 9.632, 4.579], [0.148, 5.802, 7.093], [10.519, 2.275, 4.533], [7.427, 4.878, 5.004], [8.23, 9.828, 6.62], [1.904, 4.681, 9.868], [1.706, 0.107, 8.564], [0.898, 1.929, 0.243], [6.608, 8.898, 1.654], [5.119, 6.801, 4.725], [10.481, 8.633, 7.62], [0.177, 4.05, 1.556], [4.652, 4.46, 3.785], [5.786, 2.39, 10.34], [2.61, 4.824, 6.283], [4.775, 10.382, 2.36], [2.156, 7.329, 5.086], [4.311, 6.897, 1.855], [2.235, 2.264, 6.469], [7.612, 0.767, 0.931], [6.573, 5.624, 2.543], [3.96, 10.414, 9.995], [3.298, 2.203, 9.41], [9.827, 1.642, 2.194], [8.931, 3.697, 6.631], [3.33, 8.401, 7.585], [2.645, 9.095, 2.144], [5.989, 8.099, 6.638], [5.504, 2.636, 5.278], [9.108, 9.3, 1.131], [1.212, 10.241, 5.898], [8.335, 6.596, 6.779], [4.122, 5.647, 8.981], [7.659, 2.099, 3.917], [7.903, 7.681, 9.229], [4.844, 3.205, 7.697], [4.011, 4.224, 1.123], [0.328, 7.828, 9.942], [7.751, 3.7, 1.559], [9.003, 6.36, 1.999], [0.818, 3.28, 8.235], [8.986, 2.368, 10.026], [10.058, 8.832, 4.76], [9.225, 10.252, 9.303], [1.38, 0.435, 3.184], [4.182, 0.495, 6.943], [2.953, 7.991, 10.436], [10.511, 5.562, 4.628], [8.466, 10.346, 3.566], [9.783, 0.927, 7.114], [7.518, 7.844, 4.5], [0.334, 8.008, 2.582], [6.079, 5.442, 7.069], [1.674, 6.419, 1.392], [6.674, 10.493, 8.984], [7.063, 1.87, 7.654], [3.579, 1.538, 4.169], [1.947, 3.872, 3.538], [5.629, 2.221, 2.328], [6.703, 5.538, 10.301], [6.048, 10.386, 4.814]], "Zr": [[1.403, 9.107, 4.087], [6.633, 0.436, 2.759], [6.081, 6.524, 8.791], [4.007, 8.152, 5.767], [8.88, 8.395, 2.995]]}}, "run_times": ["melt and quench on the learned potential PET-MAD-S 1.6 (with VASP's single points, to correct its pressure), 6 runs (99 to 102 atoms): 7,444 to 11,850 s each on 4 vCPUs (AMD EPYC).", "r²SCAN+rVV10 relaxation in VASP, 6 runs (99 to 102 atoms): 379 to 1,220 s each on 16 vCPUs (AMD EPYC).", "r²SCAN response to a field in VASP, 4 runs (99 to 102 atoms): 1,440 to 2,029 s each on 16 vCPUs (AMD EPYC).", "r²SCAN+rVV10 force constants in VASP, 4 runs (99 to 102 atoms): 436 to 1,321 s each on 16 vCPUs (AMD EPYC, Intel Xeon).", "r²SCAN+rVV10 elastic constants in VASP, 5 runs (99 to 102 atoms): 878 to 1,133 s each on 16 vCPUs (AMD EPYC).", "HSE06 levels in VASP, 4 runs (99 to 102 atoms): 156 to 303 s each on 16 vCPUs (AMD EPYC).", "r²SCAN optical spectrum in VASP, 4 runs (99 to 102 atoms): 506 to 950 s each on 16 vCPUs (AMD EPYC, Intel Xeon).", "r²SCAN+rVV10 elastic constants in VASP, with no result: 914 s on 16 vCPUs (AMD EPYC)."]}